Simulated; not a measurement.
{"formula": "Sr3(PO4)2", "space_group": "Cmce", "property": "band gap", "method": {"name": "HSE06, without phonons or spin–orbit coupling, but for the values that name the coupling", "program": "dft"}, "structure": {"cell": {"a": 16.487, "b": 11.308, "c": 8.294}, "sites": [["Sr", "8d", 0.1083, 0, 0], ["Sr", "16g", 0.1372, 0.168, 0.4524], ["P", "8e", 0.25, 0.4219, 0.25], ["P", "8f", 0, 0.2083, 0.7017], ["O", "8f", 0, 0.122, 0.5597], ["O", "8f", 0, 0.1396, 0.8644], ["O", "16g", 0.077, 0.2125, 0.1885], ["O", "16g", 0.1748, 0.0036, 0.7082], ["O", "16g", 0.2259, 0.1518, 0.8994]], "relaxed_in": "r²SCAN", "starting_structure": "a calculated one from the Open Quantum Materials Database"}, "values": {"band_gap_eV": 6.45, "gap_type": "direct", "valence_top_at": "Γ", "conduction_bottom_at": "Γ", "least_direct_gap_eV": 6.45, "band_gap_with_spin_orbit_eV": 6.45}, "ground_state": {"method": "r²SCAN", "program": "dft", "energy_above_hull_meV_per_atom": 55, "band_gap_eV": 5.35, "magnetic_order": "none"}, "notes_on_the_results": {"notes": ["Spin–orbit coupling doesn't change the gap in r²SCAN on this structure, and so is taken not to change HSE06's.", "The remaining notes are on the crystal's structure and ground state.", "The crystal lies 55 meV per atom above another structure of this formula, a measured one (COD 1529463) in space group R-3m."], "on_the_method": {"known_error": "In our tests on 19 crystals other than halides to which it gave over 6 eV, HSE06 missed the measured gap, mostly an edge of absorption, by 0.65 eV on average, and was usually too narrow."}}, "run_times": {"this_property": ["HSE06 single point with band energies (52 atoms, 8 k-points, bands at 2 k-points): 80 s on 32 vCPUs (Intel Xeon).", "r²SCAN+SOC single point with band energies (52 atoms, 16 k-points, with a search for the band edges over many further k-points): 34 s on 16 vCPUs (AMD EPYC).", "Together these used 52 vCPU-minutes.", "Of these, the runs added for a study of the band edges with spin–orbit coupling (methods run: r²SCAN+SOC) used 9.1 vCPU-minutes.", "A calculation may also rest on runs that weren't added for it."]}}